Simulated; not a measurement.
{"formula": "Tm6SbO12", "space_group": "R-3", "property": "band gap", "method": {"name": "HSE06, without phonons or spin–orbit coupling", "program": "our DFT code", "known_error": "In our tests HSE06 and r²SCAN disagreed on which magnets are half-metals, as on Co₂MnSi and Co₂FeSi, and we have no test of one spin's gap against measurement."}, "notes": ["HSE06 exaggerates a metal's splitting of the spins, and can make a half-metal of one that really has no such gap, or no moments.", "The calculation keeps the crystal's symmetry, so it could miss a gap that needs orbitals or charges to order, or atoms to pair.", "The remaining notes are on the crystal's structure and ground state.", "Tm is calculated as trivalent, with its 4f electrons held in the core, so their moment and levels are left out. Its PAW file is pslibrary's, regenerated with an added f projector that was set by agreement with VASP.", "The ground state's values with spin–orbit coupling are our DFT code's without it, plus the changes that VASP finds in r²SCAN, since our DFT code can't add it with our PAW files that hold 4f electrons in the core.", "r²SCAN can give a metal moments that are too large, or that the real one lacks, and can choose the wrong order."], "caution": "The crystal's structure or ground state is in some doubt; see the notes after the results.", "structure": {"cell": {"a": 9.636, "c": 9.112}, "sites": [["Tm", "18f", 0.0473, 0.2588, 0.6489], ["Sb", "3a", 0, 0, 0], ["O", "18f", 0.0354, 0.222, 0.3998], ["O", "18f", 0.0408, 0.195, 0.8884]], "relaxed_in": "r²SCAN", "starting_structure": "a calculated one from the Alexandria database"}, "values": {"band_gap_eV": 0.0, "gap_of_one_spin_eV": 5.85, "sizes_of_the_largest_moments_within_atomic_spheres_μB": {"O": 0.17}}, "ground_state": {"method": "r²SCAN", "program": "our DFT code", "energy_above_hull_meV_per_atom": 19, "band_gap_eV": 0.0, "band_gap_with_spin_orbit_eV": 0.0, "magnetic_order_without_4f_moments": "ferromagnetic"}, "notes_on_the_results": {"notes": ["It is a half-metal in HSE06: the majority spin has a gap of 5.85 eV, with the Fermi level about 0.7 eV above the gap's lower edge.", "In r²SCAN it is a half-metal too.", "The remaining notes are on the crystal's structure and ground state.", "The ground state's Fermi level lies about 0.1 eV below a gap of about 4.3 eV, with 1 hole between them for every 19 atoms. The crystal's carriers and moments are those of holes in its anions' p bands. A functional without exact exchange spreads such holes too far, and so can a hybrid on the same symmetric structure. A real crystal would probably trap them, on single anions or in bonds between two, and not be a magnetic metal."]}, "run_times": {"this_property": ["Our DFT code, HSE06 single point with band energies (19 atoms, 81 k-points, bands at 9 k-points, spin-polarised): 1.9 h on 16 vCPUs (Intel Xeon)."]}}